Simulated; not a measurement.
{"formula": "KTlHgSnTe4", "space_group": "I222", "property": "effective masses", "method": {"name": "r²SCAN+rVV10 without spin–orbit coupling or phonons, as the bare bands' conductivity masses, averaged over each edge's carriers at 300 K", "program": "The DFT code and BoltzTraP2 26.3.1", "known_error": "Without spin–orbit coupling, masses in compounds of Tl, Pb, Bi, Po or At can be far off, and in our tests on two lead chalcogenides were about four times the measured ones or more."}, "notes": ["A carrier's mass is the harmonic mean over directions.", "The distance to the next band is the least at one k-point, among the states within 0.1 eV of the edge.", "Spin–orbit coupling on its heavy atoms can change the masses markedly.", "Coordinates of k are in the reciprocal axes of the conventional cell.", "The remaining notes are on the crystal's structure and ground state.", "Without spin–orbit coupling, a narrow gap in r²SCAN+rVV10 of a compound of Sb, Te, Hg or Tl can be too wide as well as too narrow.", "With spin–orbit coupling a gap in r²SCAN+rVV10 is usually too narrow, so it needn't be nearer the real one than the gap without."], "structure": {"cell": {"a": 7.276, "b": 8.448, "c": 8.558}, "sites": [["K", "2a", 0, 0, 0], ["Tl", "2b", 0.5, 0, 0], ["Hg", "2d", 0, 0.5, 0], ["Sn", "2c", 0, 0, 0.5], ["Te", "8k", 0.2391, 0.1814, 0.6803]], "relaxed_in": "r²SCAN+rVV10", "starting_structure": "a calculated one from the Open Quantum Materials Database"}, "values": {"electron_mass_mₑ": 0.26, "electron_masses_by_direction_mₑ": {"along a": 0.16, "along b": 0.3, "along c": 0.51}, "electron_density_of_states_mass_mₑ": 0.75, "effective_density_of_conduction_states_at_300_K_per_cm3": 1.6e+19, "conduction_bottom_at": "near k = (0.27, 0.5, 0.5)", "distance_to_the_next_conduction_band_eV": 1.13, "hole_mass_mₑ": 0.92, "hole_masses_by_direction_mₑ": {"along b": 0.46, "along a": 1.5, "along c": 2.3}, "hole_density_of_states_mass_mₑ": 2.6, "effective_density_of_valence_states_at_300_K_per_cm3": 1.1e+20, "valence_top_at": "near k = (0, 0.25, 0.12)", "distance_to_the_next_valence_band_eV": 0.07}, "ground_state": {"method": "r²SCAN+rVV10", "program": "dft", "energy_above_hull_meV_per_atom": 0, "magnetic_order": "none"}, "run_times": {"this_property": ["r²SCAN+rVV10 single point with band energies, 2 runs (8 atoms, 32 k-points): 4 s (bands at 1 k-point) and 9 s (bands at 38 k-points) on 4 vCPUs (AMD EPYC).", "r²SCAN+rVV10 single point with band energies, 5 runs (8 atoms, 32 k-points): from 14 s (bands at 249 k-points) to 59 s (bands at 320 k-points) on 16 vCPUs, summing to 2.9 min.", "BoltzTraP2, band interpolation and Boltzmann transport (8 atoms, 5 bands, 748 irreducible k-points): 20 s on 4 vCPUs (AMD EPYC).", "Together these used 48 vCPU-minutes."]}}